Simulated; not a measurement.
{"formula": "MgZn4S5", "space_group": "P3m1", "property": "Seebeck coefficient against doping and temperature", "of": {"carriers": "electrons"}, "method": {"name": "Boltzmann equation at a constant relaxation time, on HSE06's bands with spin–orbit coupling, as our own script fitted them to its levels and r²SCAN's", "program": "The DFT code and BoltzTraP2 26.3.1", "known_error": "In our only tests with gaps over 1 eV in r²SCAN, on three oxides and TiCoSb, whose gaps reach 2.2 eV, it fell short of all 14 measured coefficients, typically by a third. Our checks add no k-points between the lines that a note describes, so a value can occasionally be off by several times what they show, above all where many bands cross near an edge, as in a supercell."}, "notes": ["Each mass is that of one parabolic band with as many electrons and the same conductivity or Seebeck coefficient.", "The values without an axis are for grains of all orientations side by side.", "While one sign of carrier conducts, the coefficient depends on how the relaxation time changes with energy, and not on its length. The second set of values has scattering in proportion to the density of states, which in doped crystals missed measurements by more, nearly always falling short, and sometimes had the wrong sign.", "The highest power factor is sought among the dopings of 10¹⁷ to 10²¹ per cm³ that give the coefficient the carriers' own sign, and leave the Fermi level within 0.5 eV of the gap.", "Doping only moves the Fermi level in the static crystal's bands, which is crude at 10²¹ per cm³. Phonon drag and polarons are left out, and whether the crystal can be so doped or so heated isn't calculated.", "The remaining notes are on the crystal's structure and ground state.", "The gap in r²SCAN is typically 20 to 30% too narrow, by our tests."], "caution": "Some of these results are doubtful; see the notes after them.", "structure": {"cell": {"a": 3.844, "c": 31.549}, "sites": [["Mg", "1a", 0, 0, 0], ["Mg", "1a", 0, 0, 0.2048], ["Zn", "1a", 0, 0, 0.4055], ["Zn", "1a", 0, 0, 0.6023], ["Zn", "1a", 0, 0, 0.7991], ["Zn", "1b", "1/3", "2/3", 0.1022], ["Zn", "1b", "1/3", "2/3", 0.3071], ["Zn", "1b", "1/3", "2/3", 0.5039], ["Zn", "1b", "1/3", "2/3", 0.7007], ["Zn", "1b", "1/3", "2/3", 0.8974], ["S", "1a", 0, 0, 0.1269], ["S", "1a", 0, 0, 0.3313], ["S", "1a", 0, 0, 0.5281], ["S", "1a", 0, 0, 0.725], ["S", "1a", 0, 0, 0.9221], ["S", "1b", "1/3", "2/3", 0.0283], ["S", "1b", "1/3", "2/3", 0.2331], ["S", "1b", "1/3", "2/3", 0.4297], ["S", "1b", "1/3", "2/3", 0.6266], ["S", "1b", "1/3", "2/3", 0.8233]], "relaxed_in": "r²SCAN", "starting_structure": "a calculated one from the Alexandria database"}, "values": {"net_doping_per_cm3": [1e+18, 1e+19, 1e+20, 1e+21], "seebeck_coefficient_microvolt_per_K": {"300 K": [-294, -118, -35, null], "600 K": [-380, -191, -66, null], "900 K": [-435, -243, -94, null]}, "seebeck_coefficient_with_scattering_by_density_of_states_microvolt_per_K": {"300 K": [-249, -83, -17, null], "600 K": [-332, -147, -34, null], "900 K": [-383, -193, -51, null]}, "seebeck_coefficient_by_axis_microvolt_per_K": {"a": {"300 K": [-297, -124, -31, null], "600 K": [-386, -198, -62, null], "900 K": [-440, -247, -91, null]}, "c": {"300 K": [-288, -106, -44, null], "600 K": [-363, -173, -77, null], "900 K": [-423, -233, -102, null]}}, "conductivity_over_relaxation_time_1e18_per_ohm_m_s": {"300 K": [0.13, 1.2, 9.5, null], "600 K": [0.12, 1.1, 9.4, null], "900 K": [0.11, 1.0, 9.2, null]}, "conductivity_over_relaxation_time_by_axis_1e18_per_ohm_m_s": {"a": {"300 K": [0.13, 1.2, 11, null], "600 K": [0.12, 1.2, 10, null], "900 K": [0.12, 1.2, 10, null]}, "c": {"300 K": [0.12, 1.1, 7.3, null], "600 K": [0.1, 0.93, 7.2, null], "900 K": [0.088, 0.83, 7.2, null]}}, "fermi_level_above_the_conduction_band_bottom_eV": {"300 K": [-0.02, 0.07, 0.33, null], "600 K": [-0.1, 0.04, 0.33, null], "900 K": [-0.2, -0.01, 0.31, null]}, "conductivity_mass_in_electron_masses": {"300 K": [0.22, 0.23, 0.3, null], "600 K": [0.24, 0.25, 0.3, null], "900 K": [0.26, 0.27, 0.31, null]}, "seebeck_mass_in_electron_masses": {"300 K": [0.21, 0.21, 0.25, null], "600 K": [0.21, 0.21, 0.24, null], "900 K": [0.21, 0.21, 0.24, null]}, "highest_power_factor_over_relaxation_time_1e10_W_per_m_K2_s": {"300 K": 1.7, "600 K": 4.3, "900 K": 8.3}, "doping_at_that_power_factor_per_cm3": {"300 K": 7e+18, "600 K": 2e+19, "900 K": 7e+19}, "seebeck_coefficient_at_that_power_factor_microvolt_per_K": {"300 K": -147, "600 K": -142, "900 K": -114}, "gap_of_these_bands_eV": 3.43}, "ground_state": {"method": "r²SCAN", "program": "dft", "energy_above_hull_meV_per_atom": 18, "magnetic_order": "none"}, "notes_on_the_results": {"notes": ["The bands are r²SCAN's, corrected by a fit to HSE06's own levels at 35 k-points. Near the edges the fit misses a point that is left out of it by about 1 meV, on average.", "The bands have a gap of 3.43 eV, against a gap of 2.79 eV in r²SCAN with spin–orbit coupling.", "The sums count the calculated bands' states within 1.2 eV of the band edges, with BoltzTraP2's limit on the Fermi function's argument (fd._FD_XMAX) set to 60. For the second set, our script finds the mean squared velocity at each energy in bins of 0.005 meV, on up to eight randomly shifted k-meshes.", "BoltzTraP2 interpolated the bands from 263 k-points that symmetry leaves distinct, and misses further points near the edges by about 1 meV. The crystal's lattice planes lie up to 31.5 Å apart, so each k-point near a band edge was put on a line of 16 across the zone, at right angles to those planes. As a check, the sums were repeated with lines of half as many, and with a Fourier series that is smoother from one line to the next, each time with other random shifts. That changes the given tables of Seebeck coefficients and conductivities by 2% or less, with a coefficient's size taken as at least 86 μV/K and at most 500.", "A null Seebeck coefficient at one doping is where the Fermi level would lie over 0.5 eV beyond the gap, which wasn't calculated."]}, "run_times": {"this_property": ["r²SCAN+SOC single point with band energies, 5 runs (20 atoms, 36 k-points): from 14 s (bands at 3 k-points) to 45 s (bands at 38 k-points) on 16 vCPUs (AMD EPYC), summing to 2.1 min.", "Gaussian-process model of a hybrid's correction to the bands, 3 runs: 1 to 2 s each on 4 vCPUs (AMD EPYC), summing to 5 s.", "HSE06+SOC single point with band energies, 5 runs (20 atoms, 25 k-points, bands at 6 k-points, light settings): 3.1 to 3.6 min each on 32 vCPUs (AMD EPYC), summing to 17 min.", "r²SCAN+SOC single point with band energies, 3 runs (20 atoms, 36 k-points): from 86 s (bands at 74 k-points) to 2.9 min (bands at 75 k-points) on 16 vCPUs (Intel Xeon), summing to 5.8 min.", "BoltzTraP2, band interpolation and Boltzmann transport, 3 runs (20 atoms, 60 bands): from 88 s (139 irreducible k-points) to 5.1 min (263 irreducible k-points) on 4 vCPUs (AMD EPYC), summing to 10 min.", "Together these used 12 vCPU-hours."]}}